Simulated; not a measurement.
{"formula": "C12H8CuN6O7", "space_group": "C2/c", "property": "band gap and magnetic moments under pressure", "method": {"name": "r²SCAN+rVV10, from cells of slightly less and more volume with the shape and atoms relaxed, at 0 K", "program": "dft", "known_error": "In our tests of r²SCAN on nine mostly stiff crystals without moments, the gap's dE/d ln V was on average 1.0 eV from the measured one and its dE/dP 7 meV per GPa, though a soft crystal's error per GPa can be many times that, and those tests say nothing of a magnet's slopes."}, "notes": ["Its molecules, chains or layers are only weakly bound to one another, so the modulus, and any slope per GPa, is rough.", "The remaining notes are on the crystal's structure and ground state.", "Without a U, the gap in r²SCAN+rVV10 of a compound with moments on an open d shell can be several times too narrow.", "r²SCAN+rVV10 can choose the wrong magnetic order, or give one to a crystal that really has none."], "caution": "Some of these results are doubtful; see the notes after them.", "values": {"gap_slope_with_pressure_meV_per_GPa": 23.6, "gap_slope_with_log_volume_eV": -0.46, "least_direct_gap_slope_with_log_volume_eV": 0.48, "log_moment_slope_with_log_volume": null, "hydrostatic_bulk_modulus_GPa": 19.7}, "structure": {"cell": {"a": 13.742, "b": 9.064, "c": 12.082, "beta": 112.01}, "sites": [["Cu", "4a", 0, 0, 0], ["C", "8f", 0.0273, 0.2372, 0.1795], ["C", "8f", 0.067, 0.2927, 0.0922], ["C", "8f", 0.1008, 0.2369, 0.9234], ["C", "8f", 0.1125, 0.4313, 0.1016], ["C", "8f", 0.1489, 0.3725, 0.928], ["C", "8f", 0.1552, 0.4709, 0.0185], ["O", "4e", 0, 0.3304, 0.25], ["O", "8f", 0.1427, 0.2177, 0.6881], ["O", "8f", 0.1456, 0.074, 0.5434], ["O", "8f", 0.2203, 0.2912, 0.3601], ["N", "8f", 0.0174, 0.0995, 0.2034], ["N", "8f", 0.0614, 0.1977, 0.0046], ["N", "8f", 0.19, 0.1699, 0.6268], ["H", "8f", 0.0939, 0.157, 0.8541], ["H", "8f", 0.1155, 0.5049, 0.1733], ["H", "8f", 0.1827, 0.3981, 0.8626], ["H", "8f", 0.1945, 0.4243, 0.524]], "relaxed_in": "r²SCAN+rVV10", "starting_structure": "a measured one from the Crystallography Open Database"}, "ground_state": {"method": "r²SCAN+rVV10", "program": "dft", "energy_above_hull_meV_per_atom": 479, "band_gap_eV": 1.73, "magnetic_order": "ferromagnetic", "kind_of_order_is_decided_in_this_method": false}, "notes_on_the_results": {"notes": ["With 2% less and more volume (steps of 0.02 in ln V), and the shape and atoms relaxed, in the same magnetic order, the pressure changes by +0.43 and −0.36 GPa, which is a bulk modulus of 19.7 GPa. Each 1% of volume changes a by 0.20%, b by 0.36% and c by 0.26%, and the angles too.", "The r²SCAN+rVV10 gap changes by +9 meV when squeezed and by −9 meV when stretched, so dE/d ln V is −0.46 eV and dE/dP is 23.6 meV per GPa.", "The least direct gap changes by −9 meV when squeezed and by +10 meV when stretched, so its dE/d ln V is 0.48 eV and its dE/dP is −24.2 meV per GPa.", "The moments are too weak for a slope, at 0.035 μB per atom. From the squeezed cell to the stretched one, the integral of the spin density's size is 0.035, 0.035 and 0.035 μB per atom.", "A slope of under 1 eV in the volume is within the method's error, so even its sign is unsure.", "The remaining notes are on the crystal's structure and ground state.", "The magnetic order is undecided, since the lowest states are too close to rank with confidence."]}, "run_times": {"this_property": ["r²SCAN+rVV10 relaxation in a fixed cell, 9 runs (68 atoms, 63 k-points, spin-polarised): from 60 s (4 steps) to 6.2 min (8 steps) on 16 vCPUs, summing to 30 min.", "r²SCAN+rVV10 single point with band energies, 3 runs (68 atoms, 63 k-points, bands at 33 k-points, spin-polarised): 93 s to 1.7 min each on 16 vCPUs (Intel Xeon), summing to 4.9 min.", "Together these used 9.4 vCPU-hours."]}}